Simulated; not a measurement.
{"formula": "Ca2HfS4", "space_group": "Cmmm", "property": "Seebeck coefficient against doping and temperature", "of": {"carriers": "electrons"}, "method": {"name": "Boltzmann equation at a constant relaxation time, on r²SCAN's bands with spin–orbit coupling", "program": "The DFT code and BoltzTraP2 26.3.1", "known_error": "In our only tests with gaps over 1 eV in r²SCAN, on three oxides and TiCoSb, whose gaps reach 2.2 eV, it fell short of all 14 measured coefficients, typically by a third."}, "notes": ["BoltzTraP2 interpolated the bands from 176 k-points that symmetry leaves distinct, and misses further points near the edges by about 1 meV.", "Each mass is that of one parabolic band with as many electrons and the same conductivity or Seebeck coefficient.", "The values without an axis are for grains of all orientations side by side.", "While one sign of carrier conducts, the coefficient depends on how the relaxation time changes with energy, and not on its length. The second set of values has scattering in proportion to the density of states, which in doped crystals missed measurements by more, nearly always falling short, and sometimes had the wrong sign.", "Doping only moves the Fermi level in the static crystal's bands, which is crude at 10²¹ per cm³. Phonon drag and polarons are left out, and whether the crystal can be so doped or so heated isn't calculated.", "The remaining notes are on the crystal's structure and ground state.", "The gap in r²SCAN is typically 20 to 30% too narrow, by our tests."], "structure": {"cell": {"a": 8.13, "b": 11.184, "c": 3.828}, "sites": [["Ca", "4e", 0.25, 0.25, 0], ["Hf", "2c", 0.5, 0, 0.5], ["S", "4g", 0.286, 0, 0], ["S", "4j", 0, 0.2713, 0.5]], "relaxed_in": "r²SCAN", "starting_structure": "a guess, made by putting other elements into another crystal's structure, and relaxing or resizing it with learned potentials"}, "values": {"net_doping_per_cm3": [1e+18, 1e+19, 1e+20, 1e+21], "seebeck_coefficient_microvolt_per_K": {"300 K": [-478, -286, -130, -50], "600 K": [-599, -403, -220, -87], "900 K": [-668, -470, -279, -116]}, "seebeck_coefficient_with_scattering_by_density_of_states_microvolt_per_K": {"300 K": [-404, -212, -65, -15], "600 K": [-509, -313, -136, -44], "900 K": [-578, -381, -194, -68]}, "seebeck_coefficient_by_axis_microvolt_per_K": {"a": {"300 K": [-471, -278, -121, -23], "600 K": [-578, -381, -196, -53], "900 K": [-636, -438, -246, -84]}, "b": {"300 K": [-502, -311, -155, -40], "600 K": [-621, -423, -234, -82], "900 K": [-678, -480, -286, -118]}, "c": {"300 K": [-477, -284, -128, -56], "600 K": [-601, -405, -223, -94], "900 K": [-672, -475, -284, -121]}}, "conductivity_over_relaxation_time_1e18_per_ohm_m_s": {"300 K": [0.049, 0.49, 4.6, 36], "600 K": [0.044, 0.44, 4.3, 35], "900 K": [0.04, 0.4, 3.9, 33]}, "conductivity_over_relaxation_time_by_axis_1e18_per_ohm_m_s": {"a": {"300 K": [0.029, 0.29, 2.6, 14], "600 K": [0.024, 0.24, 2.2, 13], "900 K": [0.019, 0.19, 1.8, 11]}, "b": {"300 K": [0.014, 0.14, 1.6, 15], "600 K": [0.016, 0.16, 1.6, 14], "900 K": [0.015, 0.15, 1.5, 13]}, "c": {"300 K": [0.1, 1.0, 9.7, 81], "600 K": [0.094, 0.93, 9.0, 79], "900 K": [0.086, 0.86, 8.4, 75]}}, "fermi_level_above_the_conduction_band_bottom_eV": {"300 K": [-0.07, -0.01, 0.08, 0.27], "600 K": [-0.22, -0.1, 0.04, 0.26], "900 K": [-0.39, -0.21, -0.02, 0.24]}, "conductivity_mass_in_electron_masses": {"300 K": [0.57, 0.58, 0.61, 0.77], "600 K": [0.63, 0.64, 0.66, 0.8], "900 K": [0.7, 0.71, 0.72, 0.85]}, "seebeck_mass_in_electron_masses": {"300 K": [0.89, 0.91, 1.1, 1.7], "600 K": [1.1, 1.1, 1.2, 1.5], "900 K": [1.3, 1.3, 1.3, 1.4]}, "highest_power_factor_over_relaxation_time_1e10_W_per_m_K2_s": {"300 K": 9.1, "600 K": 28, "900 K": 47}, "doping_at_that_power_factor_per_cm3": {"300 K": 1e+21, "600 K": 6e+20, "900 K": 6e+20}, "seebeck_coefficient_at_that_power_factor_microvolt_per_K": {"300 K": -51, "600 K": -113, "900 K": -146}, "with_a_coefficient_of_at_least_100_microvolt_per_K": {"highest_power_factor_over_relaxation_time_1e10_W_per_m_K2_s": {"300 K": 8.3}, "doping_at_that_power_factor_per_cm3": {"300 K": 2e+20}, "seebeck_coefficient_at_that_power_factor_microvolt_per_K": {"300 K": -100}}, "gap_of_these_bands_eV": 2.06}, "ground_state": {"method": "r²SCAN", "program": "dft", "energy_above_hull_meV_per_atom": 4, "magnetic_order": "none"}, "notes_on_the_results": {"notes": ["The bands have a gap of 2.06 eV, against a gap of 2.08 eV without spin–orbit coupling.", "Within 0.3 eV of their bottom, the conduction bands have minima at Γ (one valley) and at the zone-boundary point k = (0, 1, 0.5) (one valley, 0.07 eV higher). Here k is in the reciprocal axes of the conventional cell. Valleys with a barrier of under 15 meV between them count as one.", "The highest power factor is sought among the dopings of 10¹⁷ to 10²¹ per cm³ that give the coefficient the carriers' own sign, and leave the Fermi level within 0.5 eV of the gap. At 300 K its coefficient is under 100 μV/K in size, so the carriers' own conduction of heat would leave a poor thermoelectric."]}, "run_times": {"this_property": ["r²SCAN+SOC single point with band energies, 3 runs (7 atoms, 54 k-points): from 7 s (bands at 38 k-points) to 18 s (bands at 114 k-points) on 16 vCPUs (AMD EPYC), summing to 37 s.", "BoltzTraP2, band interpolation and Boltzmann transport (7 atoms, 7 bands, 176 irreducible k-points): 5 s on 4 vCPUs (AMD EPYC).", "BoltzTraP2, band interpolation and search for valleys (7 atoms, 7 bands, 176 irreducible k-points): 4 s on 4 vCPUs (AMD EPYC).", "Together these used 10 vCPU-minutes."]}}